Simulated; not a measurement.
{"formula": "Cr(N2H5)2(SO4)2", "space_group": "P-1", "property": "Bader charges", "method": {"name": "r²SCAN+rVV10, with Bader's analysis of the density", "program": "our DFT code", "known_error": "In our tests on over 100 crystals, our DFT code's and VASP's mean charges of an element differed by 0.01 e in the median, and by about 0.3 e at most, in perchlorates, where our DFT code's match a calculation with all the electrons."}, "notes": ["Sites are numbered by element in the order of the structure's list, and are given only where an element's atoms differ by 0.05 e or more.", "A Bader charge is not an oxidation state: in a salt it's usually smaller, and in an alloy it also counts how the atoms share the space.", "Our own script averages the atoms' charges, and gives any maximum of the density on a bond between two like atoms of a non-metal or metalloid to those atoms.", "The remaining notes are on the crystal's structure and ground state.", "Without a U, the gap in r²SCAN+rVV10 of a compound with moments on an open d shell can be several times too narrow.", "r²SCAN+rVV10 can choose the wrong magnetic order, or give one to a crystal that really has none."], "structure": {"cell": {"a": 5.473, "b": 5.623, "c": 7.176, "alpha": 92.65, "beta": 103.06, "gamma": 97.25}, "sites": [["Cr", "1a", 0, 0, 0], ["N", "2i", 0.0738, 0.8249, 0.2579], ["N", "2i", 0.2769, 0.6803, 0.279], ["H", "2i", 0.083, 0.2872, 0.7256], ["H", "2i", 0.1238, 0.9413, 0.3784], ["H", "2i", 0.2456, 0.5574, 0.1632], ["H", "2i", 0.2929, 0.5936, 0.4053], ["H", "2i", 0.4442, 0.7954, 0.2866], ["S", "2i", 0.3412, 0.7417, 0.7731], ["O", "2i", 0.1307, 0.7241, 0.8782], ["O", "2i", 0.2938, 0.5212, 0.6413], ["O", "2i", 0.3283, 0.9553, 0.6603], ["O", "2i", 0.4131, 0.2443, 0.0887]], "relaxed_in": "r²SCAN+rVV10", "starting_structure": "a measured one from the Crystallography Open Database"}, "values": {"mean_charges_e": {"Cr": 1.51, "N": -0.81, "H": 0.5, "S": 4.05, "O": -1.43}, "charges_of_unlike_sites_e": {"H1": 0.49, "H2": 0.46, "H3": 0.51, "H4": 0.52, "H5": 0.54}, "mean_basin_volumes_Å3": {"Cr": 10.6, "N": 11.2, "H": 2.5, "S": 3.6, "O": 15.5}}, "ground_state": {"method": "r²SCAN+rVV10", "program": "our DFT code", "energy_above_hull_meV_per_atom": 143, "magnetic_order": "antiferromagnetic"}, "run_times": {"this_property": ["Our DFT code, r²SCAN+rVV10 single point with Bader charges (50 atoms, 100 k-points, spin-polarised): 56 s on 16 vCPUs (AMD EPYC)."]}}